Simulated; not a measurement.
{"formula": "Y2Pd5Cu5", "space_group": "Pmmm", "property": "orbital make-up of the electronic states", "method": {"name": "r²SCAN, with Löwdin's projections of the states", "program": "our DFT code", "known_error": "In our tests on 61 crystals, our DFT code and VASP agreed within 0.05 eV on a centre and 1 point on a share nine times in ten, but another choice of orbitals often changes a share by 10 to 60% of itself, and typically moves a centre by 0.1 eV, or by 0.3 for an early metal's d and 0.7 for a metal's p."}, "notes": ["Our DFT code projects the states on free atoms' orbitals, made orthogonal by Löwdin's method, and our own script averages over energy, so counts and shares are approximate.", "A shell's centre is the mean energy of the middle 80% of its filled states, over all its element's atoms, and its marks are the means around their 10% and 90% points. Its count includes its share of the bonds, so a formally empty shell has one too.", "Energies are from the Fermi level, and states are counted down to −12 eV, or −17 for Y 4d. A shell may have gaps between its marks, so its centre is a mean and needn't be a level. Weight in a distant band can pull a mark far out, and the centre too.", "Densities of states are of both spins, and are converged to about 5%, except beside narrow peaks and in dips. Those at the Fermi level are averaged over about 0.1 eV, so beside a steep edge they take in its tail.", "The d shell of Y is wide enough to take in part of the neighbours' states, so its weight in the filled states and at the Fermi level can be too high."], "caution": "Some of these results are doubtful; see the notes after them.", "values": {"filled_shells": {"Y 4d": {"electrons_per_atom": 1.9, "centre_eV": -2.97, "lower_mark_eV": -5.2, "upper_mark_eV": -0.5}, "Pd 4d": {"electrons_per_atom": 9.4, "centre_eV": -3.12, "lower_mark_eV": -4.8, "upper_mark_eV": -1.3}, "Cu 3d": {"electrons_per_atom": 9.8, "centre_eV": -2.77, "lower_mark_eV": -4.2, "upper_mark_eV": -1.6}}, "states_at_the_fermi_level_per_eV_per_atom": 0.27, "mean_states_per_eV_per_atom_in_ranges_from_the_fermi_level": {"−1.5 to 0 eV": 0.75, "−0.3 to 0 eV": 0.31, "0 to 0.3 eV": 0.26, "0 to 1.5 eV": 0.48}, "shares_at_the_fermi_level_percent": {"Y 4d": 26, "Pd 4d": 17, "Cu 3d": 13, "the rest": 44}, "states_at_the_fermi_level_per_eV_per_atom_of_its_element": {"Y 4d": 0.42, "Pd 4d": 0.11, "Cu 3d": 0.082}}, "structure": {"cell": {"a": 4.319, "b": 4.999, "c": 8.917}, "sites": [["Y", "1a", 0, 0, 0], ["Y", "1g", 0, 0.5, 0.5], ["Pd", "1d", 0.5, 0, 0.5], ["Pd", "2q", 0, 0, 0.3224], ["Pd", "2r", 0, 0.5, 0.1651], ["Cu", "1f", 0.5, 0.5, 0], ["Cu", "4v", 0.5, 0.2498, 0.2425]], "relaxed_in": "r²SCAN", "starting_structure": "a calculated one from the Alexandria database"}, "ground_state": {"method": "r²SCAN", "program": "our DFT code", "energy_above_hull_meV_per_atom": 38, "magnetic_order": "none"}, "notes_on_the_results": {"notes": ["Within 1.5 eV of the Fermi level the density of states, per eV and atom and averaged over about 0.1 eV, is highest (1.67) at the lower end of that range. Within 1.5 eV of the Fermi level it is lowest (0.26) at +0.20 eV.", "The rest of the states lies in shells that aren't named, such as most elements' outer s, or in no orbital, as between the atoms. At the Fermi level it is so large that the named shells are a poor description. Most metals' empty p shells aren't projected on, so their neighbours' counts and shares take in part of that weight.", "The remaining notes are on the crystal's structure and ground state.", "Learned potentials relaxed some other structures of this formula and put them higher, and DFT didn't calculate them, so one may still be lower."]}, "run_times": {"this_property": ["Our DFT code, r²SCAN single point with density of states (12 atoms, 224 k-points, 1,560-point k-mesh for the density of states): 41 s on 16 vCPUs (AMD EPYC)."]}}